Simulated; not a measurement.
{"material": "NbPd₃ on AlN(0001)", "family": "contacts to nitride semiconductors", "design": {"semiconductor": "AlN", "face": "(0001)", "contact": "NbPd3"}, "name": "NbPd₃ on AlN(0001)", "semiconductor": "AlN", "semiconductor_face": "(0001)", "contact": "NbPd3", "contact_structure": "relaxed from COD 1538101", "contact_space_group": "I4/mmm", "spin": "none, so any magnetic order is left out", "terminating_element": null, "segregated_element": null, "method": "Periodic cells of alternating semiconductor and contact, each with two interfaces and its own orientation of the contact, which takes the strain. The learned potential PET-MAD chose each cell's endings and arrangement. Our DFT code then relaxed all but the semiconductor's middle in r²SCAN (PAW, 480 eV). A barrier joins r²SCAN's Fermi level to the bulk's HSE06 band edges through the electrostatic potential in that middle, with spin–orbit coupling in the valence edge. It is the named face's, and the interface energy is the mean of that face's and the opposite one's. The interface energy is against the bulk semiconductor and the strained contact, whose strain energy is the learned potential's, at the chemical potentials given, which are in the middle of any range that is left free, and against the pure element for any added atoms. That with no reservoir has each cell at the potentials that favour it least, of those that the two crystals allow. A relaxation has settled once its forces are under 0.12 eV/Å and the next step promises under 0.03 eV, or once they are under 0.35 eV/Å and two steps have gained under 0.03 eV.", "check_against_measurements": {"summary": "This method failed its comparison with measurements on such contacts. Against published electron barriers of 13 contacts on GaN and AlN, it was 1.16 eV off (root mean square), though studies of n-type and p-type layers differ by more than that among themselves. Within one study, the difference between two contacts was 1.00 eV off, which is worse than the 0.42 eV of predicting none. AlGaN₂, BN, most compounds and interface energies are unchecked. That comparison came before the search was made to favour stoichiometric faces, and a rerun of most of its cases was still worse than predicting none. The calculated gaps of GaN and AlN are 3.15 and 5.61 eV, against a measured 3.43 (Liu et al., MRS Proceedings) and 6.02 (Physical Review B 82, 075208, 2010). So these values are this method's, and aren't known to be a real contact's.", "properties": {}}, "notes": ["with one cell, the barrier is that of the arrangement found, and another search could give a different one", "on this polar face the barrier is rough, as the potential's slope in the semiconductor's middle is followed in a straight line to the face", "every interface is clean and at 0 K; the search lets the outer 3 to 4 Å of each crystal mix, which for a reactive metal can take up most or all of the contact, as that may be only 11 Å thick", "the search is short and can miss the lowest arrangement, and the barriers have no image lowering or band bending", "the k-mesh is shifted to leave out the zone's centre, so states at a band's very edge aren't sampled; a negative barrier means that the Fermi level lies in the band, and its size is rough", "VASP supplied the band edges' small steps from the k-mesh to the true extrema, and the spin–orbit shift", "in choosing the cells, any more or less N than a stoichiometric face has was priced at whichever end of the semiconductor's range of chemical potentials favours it least", "the search could add or remove outer atoms, so the element that meets the contact needn't be the one that usually ends this face"], "electron_barrier_eV": 3.18, "hole_barrier_eV": 2.43, "hse06_band_gap_eV": 5.61, "interface_energy_J_per_m2": 1.97, "interface_energy_with_no_reservoir_J_per_m2": 1.97, "values_are": "means over the cells", "cells_without_a_result": 0, "barrier_standard_error_eV": 0.27, "barrier_standard_error_is": "from the 0.27 eV by which such a contact's cells usually scatter", "chemical_potentials_against_the_elements_eV": {"Al": -1.63, "N": -1.63, "Nb": -0.89, "Pd": -0.3}, "cells": [{"contact_face": "(001)", "contact_strains_percent": [1.3, -2.5], "area_angstrom2": 75.2, "formula": "Al81N81Nb20Pd60", "electron_barrier_eV": 3.18, "hole_barrier_eV": 2.43, "interface_energy_J_per_m2": 1.97, "rough_electron_barrier_at_the_opposite_face_eV": 2.39, "k_mesh": [6, 2, 1], "largest_force_eV_per_angstrom": 0.044, "relaxation_settled": true, "thickest_mixed_layer_angstrom": 0.0, "contact_atoms": 80, "contact_atoms_over_3.6_angstrom_from_the_semiconductors": 60, "structure_from_the_learned_potential": {"lattice_angstrom": [[0.0, 5.38, 0.0], [-13.977, -2.69, 0.0], [4.281, 1.737, 38.951]], "species": ["Pd", "Pd", "Pd", "Pd", "Pd", "Pd", "Pd", "Pd", "Pd", "Pd", "Pd", "Pd", "Nb", "Nb", "Nb", "Nb", "Pd", "Pd", "Pd", "Nb", "N", "N", "N", "N", "N", "N", "N", "N", "N", "Al", "Al", "Al", "Al", "Al", "Al", "Al", "Al", "Al", "N", "N", "N", "N", "N", "N", "N", "N", "N", "Al", "Al", "Al", "Al", "Al", "Al", "Al", "Al", "Al", "N", "N", "N", "N", "N", "N", "N", "N", "N", "Al", "Al", "Al", "Al", "Al", "Al", "Al", "Al", "Al", "N", "N", "N", "N", "N", "N", "N", "N", "N", "Al", "Al", "Al", "Al", "Al", "Al", "Al", "Al", "Al", "N", "N", "N", "N", "N", "N", "N", "N", "N", "Al", "Al", "Al", "Al", "Al", "Al", "Al", "Al", "Al", "N", "N", "N", "N", "N", "N", "N", "N", "N", "Al", "Al", "Al", "Al", "Al", "Al", "Al", "Al", "Al", "N", "N", "N", "N", "N", "N", "N", "N", "N", "Al", "Al", "Al", "Al", "Al", "Al", "Al", "Al", "Al", "N", "N", "N", "N", "N", "N", "N", "N", "N", "Al", "Al", "Al", "Al", "Al", "Al", "Al", "Al", "Al", "N", "N", "N", "N", "N", "N", "N", "N", "N", "Al", "Al", "Al", "Al", "Al", "Al", "Al", "Al", "Al", "Pd", "Pd", "Pd", "Pd", "Pd", "Pd", "Pd", "Pd", "Pd", "Pd", "Pd", "Pd", "Pd", "Pd", "Pd", "Nb", "Nb", "Nb", "Nb", "Nb", "Pd", "Pd", "Pd", "Pd", "Pd", "Pd", "Pd", "Pd", "Pd", "Pd", "Pd", "Pd", "Pd", "Pd", "Pd", "Nb", "Nb", "Nb", "Nb", "Nb", "Pd", "Pd", "Pd", "Pd", "Pd", "Pd", "Pd", "Pd", "Pd", "Pd", "Pd", "Pd", "Pd", "Pd", "Pd", "Nb", "Nb", "Nb", "Nb", "Nb"], "cartesian_positions_angstrom": [[-2.325, 1.364, -14.351], [-2.324, 4.054, -14.349], [-10.69, -1.307, -14.348], [-10.682, 1.362, -14.339], [-5.105, 4.057, -14.341], [-7.942, -1.305, -14.343], [-13.521, -1.322, -14.338], [-7.95, 1.362, -14.335], [-5.1, 1.362, -14.331], [-13.525, 1.362, -14.327], [-6.628, 2.686, -12.402], [-12.0, 2.686, -12.396], [-6.379, 0.008, -12.355], [-12.239, 0.008, -12.354], [-0.689, 0.03, -12.283], [-3.96, 2.721, -12.285], [-3.552, 0.017, -12.266], [-1.112, 2.704, -12.263], [-9.331, 0.044, -12.263], [-9.308, 2.801, -12.211], [-7.851, 2.695, -10.374], [-10.785, 2.695, -10.368], [-12.392, -0.012, -10.313], [-6.243, -0.012, -10.313], [-4.584, 2.688, -10.293], [-0.072, -0.003, -10.291], [-3.1, 0.003, -10.151], [-1.557, 2.692, -10.148], [-9.317, -0.009, -10.122], [-6.226, 1.817, -9.761], [-12.409, 1.817, -9.76], [-4.648, -0.886, -9.682], [-0.009, 1.803, -9.68], [-7.79, -0.917, -9.663], [-10.845, -0.917, -9.663], [-1.591, 4.454, -9.59], [-3.067, 1.764, -9.59], [-9.318, 1.74, -9.592], [-6.219, 1.799, -7.854], [-12.416, 1.798, -7.852], [-4.676, -0.9, -7.79], [-13.96, -0.9, -7.789], [-7.755, -0.911, -7.781], [-10.88, -0.909, -7.78], [-9.318, 1.798, -7.741], [-1.55, 4.484, -7.725], [-3.109, 1.793, -7.726], [-6.215, 0.008, -7.184], [-12.421, 0.008, -7.183], [-4.673, 2.691, -7.172], [-13.963, -2.689, -7.171], [-9.318, -0.017, -7.168], [-7.753, 2.687, -7.161], [-10.883, 2.688, -7.161], [-1.542, 2.682, -7.147], [-3.118, -0.008, -7.147], [-12.421, 0.006, -5.292], [-9.318, -0.006, -5.283], [-10.875, 2.687, -5.281], [-6.215, 0.006, -5.293], [-7.761, 2.687, -5.281], [-3.112, -0.006, -5.267], [-4.67, 2.689, -5.284], [0.01, -0.001, -5.283], [-1.547, 2.684, -5.267], [0.005, 1.792, -4.673], [-10.872, -0.897, -4.675], [-12.423, 1.792, -4.668], [-7.764, -0.897, -4.675], [-9.318, 1.79, -4.676], [-4.665, 4.482, -4.673], [-6.213, 1.792, -4.668], [-1.551, 4.482, -4.675], [-3.109, 1.792, -4.675], [0.0, 1.793, -2.781], [-10.871, -0.897, -2.781], [-12.424, 1.793, -2.781], [-7.765, -0.897, -2.781], [-9.318, 1.793, -2.781], [-4.659, 4.483, -2.781], [-6.212, 1.793, -2.781], [-1.553, 4.483, -2.781], [-3.106, 1.793, -2.781], [-12.424, 0.0, -2.193], [-9.318, 0.0, -2.193], [-10.871, 2.69, -2.193], [-6.212, 0.0, -2.193], [-7.765, 2.69, -2.193], [-3.106, 0.0, -2.193], [-4.659, 2.69, -2.193], [0.0, 0.0, -2.193], [-1.553, 2.69, -2.193], [-12.424, 0.0, -0.294], [-9.318, 0.0, -0.294], [-10.871, 2.69, -0.294], [-6.212, 0.0, -0.294], [-7.765, 2.69, -0.294], [-3.106, 0.0, -0.294], [-4.659, 2.69, -0.294], [0.0, 0.0, -0.294], [-1.553, 2.69, -0.294], [0.0, 1.793, 0.294], [-10.871, -0.897, 0.294], [-12.424, 1.793, 0.294], [-7.765, -0.897, 0.294], [-9.318, 1.793, 0.294], [-4.659, 4.483, 0.294], [-6.212, 1.793, 0.294], [-1.553, 4.483, 0.294], [-3.106, 1.793, 0.294], [0.0, 1.793, 2.193], [-10.871, -0.897, 2.193], [-12.424, 1.793, 2.193], [-7.765, -0.897, 2.193], [-9.318, 1.793, 2.193], [-4.659, 4.483, 2.193], [-6.212, 1.793, 2.193], [-1.553, 4.483, 2.193], [-3.106, 1.793, 2.193], [-12.424, 0.0, 2.781], [-9.318, 0.0, 2.781], [-10.871, 2.69, 2.781], [-6.212, 0.0, 2.781], [-7.765, 2.69, 2.781], [-3.106, 0.0, 2.781], [-4.659, 2.69, 2.781], [0.0, 0.0, 2.781], [-1.553, 2.69, 2.781], [-12.423, 0.001, 4.686], [-9.318, 0.001, 4.686], [-10.871, 2.69, 4.688], [-6.212, 0.001, 4.686], [-7.765, 2.689, 4.691], [-3.108, 0.001, 4.687], [-4.659, 2.69, 4.688], [0.0, -0.0, 4.69], [-1.553, 2.69, 4.689], [0.002, 1.795, 5.261], [-10.87, -0.896, 5.263], [-12.423, 1.793, 5.265], [-7.766, -0.894, 5.26], [-9.32, 1.792, 5.266], [-4.661, 4.483, 5.263], [-6.21, 1.793, 5.266], [-1.556, 4.484, 5.262], [-3.107, 1.793, 5.264], [-7.766, -0.89, 7.171], [-13.971, -0.892, 7.175], [-1.559, 4.486, 7.177], [-10.868, -0.895, 7.176], [-4.662, -0.896, 7.176], [-3.105, 1.793, 7.182], [-12.423, 1.793, 7.183], [-6.207, 1.793, 7.184], [-9.321, 1.793, 7.185], [-7.764, 2.699, 7.726], [-0.004, 0.004, 7.729], [-1.549, 2.692, 7.733], [-10.873, 2.698, 7.746], [-4.654, 2.696, 7.746], [-6.214, -0.003, 7.745], [-3.114, -0.001, 7.746], [-12.416, -0.002, 7.748], [-9.318, -0.003, 7.748], [-7.764, 2.699, 9.646], [-0.009, 0.002, 9.656], [-1.545, 2.689, 9.664], [-10.875, 2.694, 9.681], [-4.654, 2.691, 9.682], [-6.221, -0.008, 9.683], [-3.117, -0.008, 9.682], [-12.416, -0.009, 9.685], [-9.314, -0.008, 9.687], [-6.222, 1.801, 10.231], [-9.306, 1.802, 10.232], [-12.444, 1.798, 10.253], [-1.558, 4.48, 10.26], [-3.088, 1.794, 10.27], [-13.972, -0.904, 10.275], [-7.768, -0.912, 10.321], [-4.679, 4.478, 10.343], [-10.859, -0.903, 10.356], [-6.412, 0.392, 12.468], [-9.241, 0.401, 12.469], [-0.798, 3.011, 12.496], [-11.974, 0.476, 12.492], [-0.889, 0.324, 12.507], [-3.673, 0.481, 12.503], [-6.402, 3.104, 12.518], [-9.258, 3.113, 12.519], [-12.048, -2.206, 12.524], [-3.609, 3.173, 12.522], [-7.827, 1.758, 14.413], [-13.435, 1.759, 14.446], [-2.222, 1.763, 14.456], [-5.042, -0.919, 14.474], [-10.62, -0.919, 14.477], [-10.631, 1.746, 14.482], [-5.019, 1.752, 14.489], [-2.256, 4.454, 14.514], [-13.399, -0.92, 14.518], [-7.829, -0.916, 14.507], [-0.837, 0.418, 16.506], [-12.024, 0.419, 16.512], [-6.435, 0.421, 16.505], [-3.638, 3.107, 16.508], [-9.22, 3.105, 16.495], [-0.841, 3.109, 16.509], [-12.02, -2.274, 16.506], [-6.436, 3.107, 16.497], [-3.633, 0.42, 16.512], [-9.22, 0.421, 16.505], [-2.239, 4.453, 18.535], [-13.42, -0.928, 18.536], [-7.83, -0.927, 18.532], [-5.037, 1.764, 18.533], [-10.621, 1.762, 18.533], [-5.036, -0.928, 18.539], [-2.235, 1.762, 18.543], [-10.618, -0.931, 18.537], [-7.829, 1.764, 18.541], [-13.422, 1.762, 18.546], [-3.634, 0.42, 20.559], [-0.843, 3.106, 20.562], [-9.223, 0.417, 20.56], [-6.434, 3.108, 20.559], [-12.02, -2.274, 20.556], [-3.634, 3.108, 20.559], [-0.844, 0.418, 20.564], [-9.224, 3.106, 20.56], [-6.434, 0.42, 20.559], [-12.02, 0.415, 20.556], [-5.035, -0.924, 22.575], [-2.235, 1.765, 22.598], [-10.615, -0.932, 22.578], [-7.837, 1.765, 22.596], [-13.428, 1.758, 22.577], [-7.816, -0.93, 22.588], [-5.033, 1.766, 22.587], [-13.402, -0.932, 22.589], [-10.638, 1.758, 22.59], [-2.252, 4.449, 22.59]]}, "structure_relaxed_in_r2scan": {"lattice_angstrom": [[0.0, 5.38, 0.0], [-13.977, -2.69, 0.0], [4.284, 1.693, 38.895]], "species": ["Pd", "Pd", "Pd", "Pd", "Pd", "Pd", "Pd", "Pd", "Pd", "Pd", "Pd", "Pd", "Nb", "Nb", "Nb", "Nb", "Pd", "Pd", "Pd", "Nb", "N", "N", "N", "N", "N", "N", "N", "N", "N", "Al", "Al", "Al", "Al", "Al", "Al", "Al", "Al", "Al", "N", "N", "N", "N", "N", "N", "N", "N", "N", "Al", "Al", "Al", "Al", "Al", "Al", "Al", "Al", "Al", "N", "N", "N", "N", "N", "N", "N", "N", "N", "Al", "Al", "Al", "Al", "Al", "Al", "Al", "Al", "Al", "N", "N", "N", "N", "N", "N", "N", "N", "N", "Al", "Al", "Al", "Al", "Al", "Al", "Al", "Al", "Al", "N", "N", "N", "N", "N", "N", "N", "N", "N", "Al", "Al", "Al", "Al", "Al", "Al", "Al", "Al", "Al", "N", "N", "N", "N", "N", "N", "N", "N", "N", "Al", "Al", "Al", "Al", "Al", "Al", "Al", "Al", "Al", "N", "N", "N", "N", "N", "N", "N", "N", "N", "Al", "Al", "Al", "Al", "Al", "Al", "Al", "Al", "Al", "N", "N", "N", "N", "N", "N", "N", "N", "N", "Al", "Al", "Al", "Al", "Al", "Al", "Al", "Al", "Al", "N", "N", "N", "N", "N", "N", "N", "N", "N", "Al", "Al", "Al", "Al", "Al", "Al", "Al", "Al", "Al", "Pd", "Pd", "Pd", "Pd", "Pd", "Pd", "Pd", "Pd", "Pd", "Pd", "Pd", "Pd", "Pd", "Pd", "Pd", "Nb", "Nb", "Nb", "Nb", "Nb", "Pd", "Pd", "Pd", "Pd", "Pd", "Pd", "Pd", "Pd", "Pd", "Pd", "Pd", "Pd", "Pd", "Pd", "Pd", "Nb", "Nb", "Nb", "Nb", "Nb", "Pd", "Pd", "Pd", "Pd", "Pd", "Pd", "Pd", "Pd", "Pd", "Pd", "Pd", "Pd", "Pd", "Pd", "Pd", "Nb", "Nb", "Nb", "Nb", "Nb"], "cartesian_positions_angstrom": [[-2.329, 1.4, -14.319], [-2.326, 4.09, -14.321], [-10.694, -1.281, -14.315], [-10.689, 1.4, -14.313], [-5.117, 4.088, -14.286], [-7.937, -1.281, -14.315], [-13.517, -1.288, -14.286], [-7.944, 1.399, -14.311], [-5.112, 1.391, -14.281], [-13.521, 1.394, -14.277], [-6.638, 2.72, -12.326], [-11.992, 2.721, -12.328], [-6.416, 0.039, -12.348], [-12.216, 0.038, -12.349], [-0.709, 0.067, -12.297], [-3.948, 2.742, -12.299], [-3.523, 0.045, -12.219], [-1.134, 2.744, -12.217], [-9.32, 0.076, -12.236], [-9.316, 2.792, -12.276], [-7.825, 2.694, -10.314], [-10.81, 2.694, -10.313], [-12.39, -0.01, -10.297], [-6.246, -0.011, -10.297], [-4.573, 2.694, -10.275], [-0.086, 0.007, -10.274], [-3.114, 0.011, -10.109], [-1.545, 2.701, -10.108], [-9.318, -0.005, -10.113], [-6.211, 1.816, -9.75], [-12.424, 1.818, -9.75], [-4.658, -0.888, -9.68], [-0.001, 1.804, -9.678], [-7.79, -0.915, -9.665], [-10.846, -0.915, -9.665], [-1.595, 4.467, -9.586], [-3.064, 1.776, -9.585], [-9.318, 1.754, -9.609], [-6.213, 1.795, -7.824], [-12.423, 1.796, -7.824], [-4.678, -0.902, -7.769], [-13.957, -0.901, -7.768], [-7.757, -0.906, -7.764], [-10.878, -0.906, -7.764], [-9.318, 1.801, -7.734], [-1.551, 4.487, -7.705], [-3.108, 1.798, -7.704], [-6.215, 0.006, -7.183], [-12.42, 0.007, -7.182], [-4.671, 2.692, -7.17], [-13.964, -2.688, -7.169], [-9.318, -0.011, -7.177], [-7.753, 2.689, -7.17], [-10.883, 2.689, -7.17], [-1.539, 2.684, -7.154], [-3.12, -0.006, -7.154], [-12.421, 0.007, -5.281], [-9.318, -0.004, -5.277], [-10.875, 2.688, -5.274], [-6.215, 0.007, -5.281], [-7.76, 2.688, -5.274], [-3.113, -0.006, -5.26], [-4.668, 2.69, -5.272], [0.009, 0.0, -5.272], [-1.546, 2.684, -5.26], [0.006, 1.793, -4.676], [-10.872, -0.896, -4.682], [-12.423, 1.793, -4.672], [-7.764, -0.896, -4.682], [-9.318, 1.791, -4.684], [-4.665, 4.483, -4.676], [-6.212, 1.793, -4.672], [-1.551, 4.482, -4.681], [-3.108, 1.792, -4.681], [0.0, 1.793, -2.781], [-10.871, -0.897, -2.781], [-12.424, 1.793, -2.781], [-7.765, -0.897, -2.781], [-9.318, 1.793, -2.781], [-4.659, 4.483, -2.781], [-6.212, 1.793, -2.781], [-1.553, 4.483, -2.781], [-3.106, 1.793, -2.781], [-12.424, 0.0, -2.193], [-9.318, 0.0, -2.193], [-10.871, 2.69, -2.193], [-6.212, 0.0, -2.193], [-7.765, 2.69, -2.193], [-3.106, 0.0, -2.193], [-4.659, 2.69, -2.193], [0.0, 0.0, -2.193], [-1.553, 2.69, -2.193], [-12.424, 0.0, -0.294], [-9.318, 0.0, -0.294], [-10.871, 2.69, -0.294], [-6.212, 0.0, -0.294], [-7.765, 2.69, -0.294], [-3.106, 0.0, -0.294], [-4.659, 2.69, -0.294], [0.0, 0.0, -0.294], [-1.553, 2.69, -0.294], [0.0, 1.793, 0.294], [-10.871, -0.897, 0.294], [-12.424, 1.793, 0.294], [-7.765, -0.897, 0.294], [-9.318, 1.793, 0.294], [-4.659, 4.483, 0.294], [-6.212, 1.793, 0.294], [-1.553, 4.483, 0.294], [-3.106, 1.793, 0.294], [0.0, 1.793, 2.193], [-10.871, -0.897, 2.193], [-12.424, 1.793, 2.193], [-7.765, -0.897, 2.193], [-9.318, 1.793, 2.193], [-4.659, 4.483, 2.193], [-6.212, 1.793, 2.193], [-1.553, 4.483, 2.193], [-3.106, 1.793, 2.193], [-12.424, 0.0, 2.781], [-9.318, 0.0, 2.781], [-10.871, 2.69, 2.781], [-6.212, 0.0, 2.781], [-7.765, 2.69, 2.781], [-3.106, 0.0, 2.781], [-4.659, 2.69, 2.781], [0.0, 0.0, 2.781], [-1.553, 2.69, 2.781], [-12.424, 0.001, 4.676], [-9.317, 0.001, 4.675], [-10.871, 2.692, 4.679], [-6.212, 0.002, 4.676], [-7.765, 2.691, 4.68], [-3.107, 0.002, 4.677], [-4.658, 2.691, 4.679], [-0.001, 0.002, 4.68], [-1.552, 2.692, 4.679], [0.001, 1.796, 5.274], [-10.87, -0.892, 5.271], [-12.425, 1.793, 5.273], [-7.765, -0.893, 5.272], [-9.319, 1.792, 5.272], [-4.66, 4.486, 5.272], [-6.211, 1.793, 5.273], [-1.555, 4.486, 5.274], [-3.104, 1.794, 5.274], [-7.766, -0.89, 7.17], [-13.972, -0.892, 7.173], [-1.558, 4.486, 7.174], [-10.869, -0.89, 7.166], [-4.661, -0.89, 7.169], [-3.104, 1.795, 7.172], [-12.427, 1.793, 7.171], [-6.21, 1.791, 7.171], [-9.319, 1.791, 7.17], [-7.765, 2.694, 7.75], [-0.003, 0.004, 7.761], [-1.55, 2.692, 7.765], [-10.873, 2.697, 7.754], [-4.657, 2.698, 7.757], [-6.214, -0.001, 7.774], [-3.112, 0.002, 7.772], [-12.418, 0.001, 7.773], [-9.319, -0.002, 7.774], [-7.766, 2.686, 9.638], [0.001, -0.004, 9.659], [-1.553, 2.685, 9.667], [-10.869, 2.695, 9.642], [-4.66, 2.694, 9.648], [-6.214, -0.009, 9.687], [-3.111, -0.005, 9.68], [-12.419, -0.008, 9.683], [-9.317, -0.011, 9.686], [-6.214, 1.809, 10.27], [-9.318, 1.809, 10.265], [-12.42, 1.806, 10.285], [-1.555, 4.481, 10.304], [-3.108, 1.803, 10.298], [-13.973, -0.905, 10.313], [-7.767, -0.922, 10.338], [-4.667, 4.469, 10.351], [-10.864, -0.916, 10.359], [-6.41, 0.387, 12.504], [-9.251, 0.403, 12.502], [-0.816, 3.015, 12.551], [-11.99, 0.445, 12.52], [-0.868, 0.33, 12.561], [-3.662, 0.453, 12.529], [-6.401, 3.095, 12.559], [-9.246, 3.11, 12.554], [-12.026, -2.239, 12.548], [-3.621, 3.145, 12.55], [-7.827, 1.744, 14.457], [-13.41, 1.744, 14.492], [-2.243, 1.746, 14.502], [-5.028, -0.932, 14.519], [-10.627, -0.933, 14.518], [-10.626, 1.736, 14.45], [-5.028, 1.738, 14.46], [-2.244, 4.439, 14.497], [-13.411, -0.94, 14.502], [-7.827, -0.928, 14.498], [-0.834, 0.403, 16.513], [-12.022, 0.402, 16.516], [-6.433, 0.408, 16.508], [-3.637, 3.091, 16.52], [-9.22, 3.092, 16.505], [-0.842, 3.095, 16.513], [-12.016, -2.291, 16.517], [-6.436, 3.093, 16.505], [-3.63, 0.402, 16.519], [-9.222, 0.406, 16.506], [-2.232, 4.44, 18.52], [-13.421, -0.941, 18.518], [-7.829, -0.937, 18.514], [-5.037, 1.75, 18.517], [-10.617, 1.748, 18.516], [-5.036, -0.941, 18.523], [-2.237, 1.751, 18.531], [-10.622, -0.942, 18.524], [-7.827, 1.752, 18.525], [-13.414, 1.749, 18.53], [-3.634, 0.406, 20.543], [-0.839, 3.094, 20.545], [-9.224, 0.406, 20.545], [-6.433, 3.098, 20.542], [-12.019, -2.286, 20.543], [-3.634, 3.097, 20.542], [-0.839, 0.404, 20.548], [-9.224, 3.096, 20.544], [-6.433, 0.406, 20.544], [-12.019, 0.403, 20.544], [-5.032, -0.936, 22.563], [-2.229, 1.753, 22.572], [-10.61, -0.94, 22.569], [-7.837, 1.754, 22.574], [-13.429, 1.746, 22.569], [-7.82, -0.939, 22.543], [-5.032, 1.756, 22.549], [-13.398, -0.943, 22.557], [-10.642, 1.751, 22.554], [-2.245, 4.439, 22.542]]}}], "run_times": ["structure search with the learned potential PET-MAD, 3 runs (138 to 242 atoms): 793 to 1,545 s each on 16 vCPUs (AMD EPYC).", "r²SCAN relaxation in our DFT code (242 atoms): 2,048 s on 16 vCPUs (Intel Xeon).", "r²SCAN single point in our DFT code (242 atoms): 2,974 s on 16 vCPUs (Intel Xeon)."]}